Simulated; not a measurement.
{"formula": "Hf2Ni2Ir2ZnAl", "space_group": "P-4m2", "property": "relaxed structure and formation energy", "method": {"name": "r²SCAN", "program": "dft", "known_error": "On alloys and other crystals with few anions or none in our tests, it missed measured formation enthalpies by 0.05 eV per atom and volumes by 1.5% on average. Its competing phases and elements may have used any of our builds. Put on one zero, their energies agreed within 0.13 meV per atom in nine of ten, but about one magnetic run in fifty ended in another state."}, "notes": ["A learned potential took the relaxation's first steps, and DFT finished it. No distortion of lower symmetry was looked for, except any that an order of spins or orbitals brings, so the crystal may be unstable against one.", "The values with spin–orbit coupling rest on a further run, with no atom moved. All the others leave it out.", "The hull is built from a list of measured and predicted phases of these elements, in the same method. Most of those were relaxed by a learned potential and then loosely by DFT, which in a few left the potential's cell as it was.", "In our tests the cohesive energies of 22 transition metals missed by 0.4 eV per atom on average, and a compound carries its elements' errors in proportion.", "The states at the Fermi level are averaged over about 0.1 eV.", "A label such as Hf1 counts that element's sites, in the structure's order.", "Our list of phases has no other structure of this formula, so none was compared."], "structure": {"cell": {"a": 4.368, "c": 6.197}, "sites": [["Hf", "1a", 0, 0, 0], ["Hf", "1c", 0.5, 0.5, 0.5], ["Ni", "2g", 0, 0.5, 0.2495], ["Ir", "2g", 0, 0.5, 0.7438], ["Zn", "1b", 0.5, 0.5, 0], ["Al", "1d", 0, 0, 0.5]], "relaxed_in": "r²SCAN", "before_relaxation": {"source": "a calculated one from the Open Quantum Materials Database", "space_group": "P-4m2", "cell": {"a": 4.402, "c": 6.209}, "sites": [["Hf", "1a", 0, 0, 0], ["Hf", "1c", 0.5, 0.5, 0.5], ["Ni", "2g", 0, 0.5, 0.2515], ["Ir", "2g", 0, 0.5, 0.7441], ["Zn", "1b", 0.5, 0.5, 0], ["Al", "1d", 0, 0, 0.5]]}}, "values": {"formation_energy_eV_per_atom": -0.727, "energy_above_hull_meV_per_atom": 58, "cohesive_energy_eV_per_atom": 5.89, "band_gap_eV": 0.0, "states_at_fermi_level_per_eV_per_atom": 0.46, "unenhanced_sommerfeld_coefficient_mJ_per_K2_per_mol_of_atoms": 1.08, "density_g_per_cm3": 13.36, "volume_Å3_per_atom": 14.78, "magnetic_order": "none", "formation_energy_with_spin_orbit_eV_per_atom": -0.725, "band_gap_with_spin_orbit_eV": 0.0, "states_at_fermi_level_with_spin_orbit_per_eV_per_atom": 0.47, "dimensions_of_bonding": 3, "is_polar": false, "nearest_neighbours_Å": {"Hf–Ir": 2.66, "Ir–Al": 2.66, "Hf–Ni": 2.68, "Ni–Zn": 2.68}, "neighbours": {"Hf1": "4 Ni at 2.68 Å, 4 Ir at 2.70 Å, 4 Zn at 3.09 Å and 2 Al at 3.10 Å", "Hf2": "4 Ir at 2.66 Å, 4 Ni at 2.68 Å, 4 Al at 3.09 Å and 2 Zn at 3.10 Å", "Ni": "4 Hf at 2.68 Å, 2 Zn at 2.68 Å, 2 Al at 2.68 Å and 6 Ir (1 at 3.06, 4 at 3.09 and 1 at 3.13 Å)", "Ir": "4 Hf (2 at 2.66 and 2 at 2.70 Å), 2 Al at 2.66 Å, 2 Zn at 2.70 Å and 6 Ni (1 at 3.06, 4 at 3.09 and 1 at 3.13 Å)", "Zn": "4 Ni at 2.68 Å, 4 Ir at 2.70 Å and 6 Hf (4 at 3.09 and 2 at 3.10 Å)", "Al": "4 Ir at 2.66 Å, 4 Ni at 2.68 Å and 6 Hf (4 at 3.09 and 2 at 3.10 Å)"}, "lowest_mixture_of_other_formulas": [{"formula": "HfIrZn", "space_group": "Cmcm", "share_of_atoms": 0.375, "formation_energy_eV_per_atom": -0.824, "structure_is_from": "OQMD"}, {"formula": "HfNi3", "space_group": "R-3m", "share_of_atoms": 0.25, "formation_energy_eV_per_atom": -0.498, "structure_is_from": "the Materials Project"}, {"formula": "Ir2HfAl", "space_group": "I4/mmm", "share_of_atoms": 0.25, "formation_energy_eV_per_atom": -1.067, "structure_is_from": "OQMD"}, {"formula": "NiAl", "space_group": "Pm-3m", "share_of_atoms": 0.125, "formation_energy_eV_per_atom": -0.676, "structure_is_from": "the Materials Project"}], "energy_above_that_mixture_meV_per_atom": 58}, "notes_on_the_results": {"notes": ["The formation energy is relative to hcp Hf, ferromagnetic fcc Ni, fcc Ir, hcp Zn and fcc Al.", "No lower state came from starting with parallel or opposed spins."]}, "run_times": {"relaxation_and_ground_state": ["The learned potential PET-OMat, first guess at the structure, which DFT may not use (8 atoms): 12 s on 4 vCPUs (AMD EPYC).", "r²SCAN single point, 9 runs: from 9 s (8 atoms, 256 k-points, light settings) to 61 s (16 atoms, 128 k-points, spin-polarised, light settings) on 4 vCPUs (AMD EPYC), summing to 4.1 min.", "r²SCAN single point, 2 runs (16 atoms, 128 k-points, spin-polarised, light settings): 19 to 26 s each on 16 vCPUs (AMD EPYC).", "r²SCAN relaxation (8 atoms, 288 k-points, 6 steps): 28 s on 4 vCPUs (AMD EPYC).", "r²SCAN relaxation (8 atoms, 720 k-points, 5 steps): 17 s on 16 vCPUs (AMD EPYC).", "r²SCAN single point with band energies (8 atoms, 392 k-points, bands at 186 k-points): 31 s on 4 vCPUs (AMD EPYC).", "r²SCAN single point with density of states (8 atoms, 245 k-points, 1,960-point k-mesh for the density of states): 29 s on 4 vCPUs (AMD EPYC).", "r²SCAN+SOC single point with density of states (8 atoms, 245 k-points, 1,960-point k-mesh for the density of states): 46 s on 16 vCPUs (AMD EPYC).", "Together these used 52 vCPU-minutes."]}}